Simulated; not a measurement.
{"formula": "CrHfF6", "space_group": "I4/mmm", "property": "relaxed structure and formation energy", "method": {"name": "r²SCAN+U (U = 1 eV on Cr)", "program": "dft", "known_error": "On oxides and halides with a U in our tests, it missed measured formation enthalpies by 0.03 eV per atom and volumes by 1% on average. Its competing phases and elements may have used any of our builds. Put on one zero, their energies agreed within 0.13 meV per atom in nine of ten, but about one magnetic run in fifty ended in another state."}, "notes": ["A learned potential took the relaxation's first steps, and DFT finished it. No distortion of lower symmetry was looked for, except any that an order of spins or orbitals brings, so the crystal may be unstable against one.", "The values with spin–orbit coupling rest on a further run, with no atom moved and the spins started along c. All the others leave it out.", "The hull is built from a list of measured and predicted phases of these elements, in the same method. Most of those were relaxed by a learned potential and then loosely by DFT, which in a few left the potential's cell as it was.", "The energies of the metals with a U, and of O₂, F₂ and Cl₂, each have a shift that is fitted to measured formation enthalpies.", "In our tests on fluorides of Cr and Co, the method favoured the metal's higher valence by about 0.2 eV per metal atom, which bears on the energy above the hull.", "A label such as F1 counts that element's sites, in the structure's order.", "The formation energy is relative to Cr's fitted energy, hcp Hf and F₂'s fitted energy.", "Its gap is called direct or indirect in the zone of the magnetic cell, which is twice as large as the crystal's primitive cell and folds its bands.", "In our tests on five chlorides and bromides, the gap in r²SCAN with a U was up to 1.5 eV too narrow. We have tested no fluoride, whose gap may be several eV too narrow.", "r²SCAN+U can choose the wrong magnetic order, or give one to a crystal that really has none."], "caution": "Some of these results are doubtful; see the notes after them.", "values": {"formation_energy_eV_per_atom": -3.539, "energy_above_hull_meV_per_atom": 34, "band_gap_eV": 1.79, "gap_is_direct": false, "least_direct_gap_eV": 1.87, "density_g_per_cm3": 4.13, "volume_Å3_per_atom": 17.29, "magnetic_order": "antiferromagnetic", "kind_of_order_is_decided_in_this_method": true, "net_moment_μB_per_formula_unit": 0.0, "formation_energy_with_spin_orbit_eV_per_atom": -3.537, "band_gap_with_spin_orbit_eV": 1.79, "dimensions_of_bonding": 3, "is_polar": false, "nearest_neighbours_Å": {"Hf–F": 1.98, "Cr–F": 2.01}, "neighbours": {"Cr": "6 F (4 at 2.01 and 2 at 2.31 Å) [CrF₆ octahedron, uneven bonds]", "Hf": "6 F (2 at 1.98 and 4 at 2.01 Å) [HfF₆ octahedron]", "F1": "1 Hf at 1.98 Å and 1 Cr at 2.31 Å (Hf–F–Cr 180°)", "F2": "1 Cr at 2.01 Å and 1 Hf at 2.01 Å (Cr–F–Hf 180°)"}, "lowest_mixture_of_other_formulas": [{"formula": "HfF4", "space_group": "P4_2/m", "share_of_atoms": 0.625, "formation_energy_eV_per_atom": -4.093, "structure_is_by_analogy": true}, {"formula": "CrF3", "space_group": "R-3c", "share_of_atoms": 0.333, "formation_energy_eV_per_atom": -3.044, "structure_is_from": "the Materials Project"}, {"formula": "Cr", "share_of_atoms": 0.042}], "energy_above_that_mixture_meV_per_atom": 34}, "structure": {"cell": {"a": 5.682, "c": 8.57}, "sites": [["Cr", "2a", 0, 0, 0], ["Hf", "2b", 0, 0, 0.5], ["F", "4e", 0, 0, 0.2693], ["F", "8h", 0.2495, 0.2495, 0]], "relaxed_in": "r²SCAN+U (U = 1 eV on Cr)", "before_relaxation": {"source": "a calculated one, made by putting other elements into a structure from the Materials Project or the Crystallography Open Database and relaxing it with the learned potential PET-OMat", "space_group": "I4/mmm", "cell": {"a": 5.763, "c": 8.56}, "sites": [["Cr", "2a", 0, 0, 0], ["Hf", "2b", 0, 0, 0.5], ["F", "4e", 0, 0, 0.2679], ["F", "8h", 0.2526, 0.2526, 0]]}}, "notes_on_the_results": {"notes": ["The lowest orders that were compared lie within 1 meV per magnetic atom of each other, so in this method the crystal would order only below about 10 K, if at all, unless other pairs of spins couple more strongly.", "Through its 6 F, Cr shares corners with 6 Hf. Through its 6 F, Hf shares corners with 6 Cr.", "The HfF₄ in the mixture lies 6 meV per atom below a measured form, which is in space group C2/c (COD 1539700).", "No other structure of this formula was found to lie lower.", "The relaxed crystal is itself among the listed phases, one built by analogy with a form of CrZrF₆.", "The lowest calculated mixture of competing phases rests on the fitted energy of Cr, with which that metal's compounds are usually off by 0.1 eV for each of its atoms, and seldom by over 0.3. Alloys and other metal-rich compounds of Cr are left out in r²SCAN+U, and one of them might lower the mixture.", "Occupations of the d shells' natural orbitals, out of 1 for each spin, with U = 1 eV on Cr: Cr, majority 0.98 × 3, 0.97, 0.15 and minority 0.11, 0.07, 0.04, 0.03 × 2.", "The electrons with a U may settle in several states, and this is the lowest that a search found in this cell."]}, "run_times": {"relaxation_and_ground_state": ["r²SCAN+U single point, 12 runs (spin-polarised): from 4 s (8 atoms, 75 k-points) to 33 s (8 atoms, 432 k-points) on 4 vCPUs, summing to 2.9 min.", "r²SCAN+U search for the lowest filling of the orbitals, 2 runs (spin-polarised, light settings): 7 s (16 atoms, 8 k-points) and 14 s (8 atoms, 16 k-points) on 4 vCPUs.", "r²SCAN+U relaxation (8 atoms, 75 k-points, spin-polarised, 7 steps): 21 s on 4 vCPUs (Intel Xeon Platinum 8375C).", "r²SCAN+U single point with band energies, 3 runs (16 atoms, spin-polarised): from 13 s (32 k-points, bands at 13 k-points) to 90 s (216 k-points, bands at 25 k-points) on 4 vCPUs (Intel Xeon), summing to 2.7 min.", "r²SCAN+U+SOC single point with band energies (16 atoms, 32 k-points, bands at 13 k-points): 79 s on 16 vCPUs (AMD EPYC).", "Together these used 46 vCPU-minutes."]}}